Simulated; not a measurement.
{"material": "3 layers of α-In₂Se₃-type In₂S₃ (fourfold side up), stacked as AcBbA BaCcB CbAaC", "series": ["3 layers of α-In₂Se₃-type In₂S₃: the stacking changes"], "method": "Plane-wave PAW DFT in VASP, with static nuclei and a dipole correction, for a free-standing stack. It's relaxed in r²SCAN+rVV10 at 380 eV and 12×12 k-points, and again in each of rev-vdW-DF2, optB86b-vdW and LDA, on that method's own lattice. The lattice is the lone layer's. HSE06-D3(BJ) gives single points on the r²SCAN+rVV10 structures, at 350 eV and 6×6 k-points. Levels are generalised Kohn–Sham ones, on the mesh and the lines of symmetry, or for HSE06 on its mesh and at the main method's edges and valleys. Spin–orbit coupling is left out unless it's named, and starts with spin were tried in r²SCAN+rVV10. Each layer's type of structure is assumed, and it may never have been made in that form. The stacking is chosen, and keeps its threefold symmetry. It needn't be the lowest. Where a gap is closed, or so small that the smearing lets charge cross it, those k-points are too few. So unless a doubt says otherwise, the levels there, and any step and moved electrons, are from single points with 30×30 k-points and a smearing of 0.01 eV. So is the binding energy, while the structures keep the usual settings. The FFT grids are set by hand, so that compared runs share them, and VASP warns wherever one is under its accurate size.", "definitions": "A stacking's letters are its planes' sites from the bottom, with capitals for the anions and a space between layers. Two layers are parallel if the sites run the same way from the first plane of each to its second. The binding energy is against the layers alone on the same lattice, per area of one interface, and a spacing is between the facing planes of atoms. The potential's step is the electrostatic potential in the vacuum above less that below, and so is positive where the dipole points up. An electron's vacuum level is that much higher below than above. The polarisation is the dipole per area, which is ε₀ times the step. The moved electrons are those that cross the middle of a gap as the layers are put together.", "known_errors": ["Against measurements, r²SCAN+rVV10's mean absolute error, as a share of their mean, is 16% for the steps of BN's and four dichalcogenides' parallel stacks of 2 to 6 layers (chiefly Wang et al., arXiv:2108.07659, and Cao et al., arXiv:2407.20303; 14 values, mostly too low; 18% in changes between like cases, with 13 of 16 the right way; mark met); 0.3% for hexagonal layers' lattice constants, against their bulk crystals' (11 values, mostly too high; 2.2% in changes between like cases, with 53 of 53 the right way; mark met); 1.6% for the distances between layers' middles, against their bulk crystals' (13 values, mostly too high; 3.4% in changes between like cases, with 67 of 67 the right way; mark met). The marks are our own, and were set beforehand.", "r²SCAN+rVV10's steps are 10% off measured ones in bilayers and 20% in thicker stacks, for BN and dichalcogenides. It puts MoS₂'s above those of WS₂, MoSe₂ and WSe₂, where the one study of all four puts it lowest.", "The LDA has no long-range dispersion. Its binding energies in an early sample of bilayers differ from r²SCAN+rVV10's by 34% (144 cases, mostly below, and 50% at worst).", "Band edges and gaps weren't checked against measurements. These methods' gaps, HSE06's included, are usually under a free layer's quasiparticle gap."], "doubts": ["Some of these results are doubtful; see the notes after them."], "layers": [{"layer": "α-In₂Se₃-type In₂S₃ (fourfold side up)", "structure": "of α-In₂Se₃'s type", "r²SCAN+rVV10": {"own_lattice_constant_A": 3.868, "strain_percent": 0.0, "size_of_its_own_step_V": 1.64}}], "each_layer_against_the_one_below": ["parallel", "parallel"], "lattice_constant_A": {"r²SCAN+rVV10": 3.868, "rev-vdW-DF2": 3.891, "optB86b-vdW": 3.882, "LDA": 3.824}, "binding_energy_meV_per_A2": {"r²SCAN+rVV10": 17.02, "LDA": 11.17}, "spacings_from_the_bottom_A": {"r²SCAN+rVV10": [3.016, 3.019], "rev-vdW-DF2": [2.959, 2.959], "optB86b-vdW": [2.955, 2.955], "LDA": [2.831, 2.833]}, "potential's_step_mV": {"r²SCAN+rVV10": 3431.0, "rev-vdW-DF2": 2733.7, "optB86b-vdW": 2772.4, "LDA": 2992.7}, "methods_agree_on_its_sign": "yes", "polarisation_pC_per_m": {"r²SCAN+rVV10": 30.379, "rev-vdW-DF2": 24.205, "optB86b-vdW": 24.547, "LDA": 26.498}, "rise_of_the_mean_potential_at_the_atoms_from_each_layer_to_the_next_mV": {"r²SCAN+rVV10": [944.5, 958.4], "rev-vdW-DF2": [689.5, 726.7], "rev-vdW-DF2 with spin–orbit coupling": [689.3, 726.4], "optB86b-vdW": [707.6, 742.5], "LDA": [781.7, 811.6]}, "electrons_moved_up_across_each_gap_1e12_per_cm2": {"r²SCAN+rVV10": [16.37, 15.88]}, "note_on_the_edges": "In r²SCAN+rVV10, rev-vdW-DF2, rev-vdW-DF2 with spin–orbit coupling, optB86b-vdW and LDA the filled and empty bands cross or nearly touch, so there is little or no gap.", "r²SCAN+rVV10_structure": {"cell_A": [[3.3495, -1.9338, 0.0], [3.3495, 1.9338, 0.0], [0.0, 0.0, 40.0]], "fractional_positions": {"S": "0.0000 0.0000 0.1863; 0.3333 0.3333 0.2571; 0.0000 0.0000 0.3451; 0.3333 0.3333 0.4205; 0.6667 0.6667 0.4911; 0.3333 0.3333 0.5791; 0.6667 0.6667 0.6546; 0.0000 0.0000 0.7252; 0.6667 0.6667 0.8135", "In": "0.6667 0.6667 0.2166; 0.3333 0.3333 0.3169; 0.0000 0.0000 0.4509; 0.6667 0.6667 0.5509; 0.3333 0.3333 0.6849; 0.0000 0.0000 0.7851"}}, "notes_on_the_results": {"doubts": ["In r²SCAN+rVV10, rev-vdW-DF2, rev-vdW-DF2 with spin–orbit coupling, optB86b-vdW and LDA the gap of the stack is under 0.15 eV, or closed (bands that overlap can show as a negative gap, or as a small positive one). So small a gap is rough, since the k-mesh and the smearing can move it by a few hundredths of an eV or more.", "No result for HSE06: A run crashed, or ran out of time or memory."]}, "run_times": ["r²SCAN+rVV10 relaxation in VASP, 3 runs (5 atoms): 181 to 215 s each on 8 vCPUs (AMD EPYC).", "r²SCAN+rVV10 relaxation in VASP (15 atoms): 1,640 s on 16 vCPUs (Intel Xeon).", "r²SCAN+rVV10 single point and bands in VASP, 2 runs (15 atoms): 1,055 to 1,640 s each on 32 vCPUs (AMD EPYC).", "r²SCAN+rVV10 single points in VASP (5 atoms): 160 s on 32 vCPUs (AMD EPYC).", "rev-vdW-DF2 relaxation in VASP, 3 runs (5 to 15 atoms): 152 to 1,116 s each on 8 vCPUs (AMD EPYC).", "rev-vdW-DF2 single point and bands in VASP (15 atoms): 562 s on 16 vCPUs (AMD EPYC).", "rev-vdW-DF2 single point and bands with spin–orbit coupling in VASP, 2 runs (15 atoms): 1,238 to 5,071 s each on 32 vCPUs (AMD EPYC, Intel Xeon).", "rev-vdW-DF2 single point and bands in VASP (15 atoms): 328 s on 32 vCPUs (AMD EPYC).", "rev-vdW-DF2 single points in VASP (5 atoms): 64 s on 16 vCPUs (AMD EPYC).", "optB86b-vdW relaxation in VASP, 3 runs (5 to 15 atoms): 141 to 1,114 s each on 8 vCPUs (AMD EPYC).", "optB86b-vdW single point and bands in VASP (15 atoms): 431 s on 16 vCPUs (Intel Xeon).", "optB86b-vdW single point and bands in VASP (15 atoms): 470 s on 32 vCPUs (AMD EPYC).", "optB86b-vdW single points in VASP (5 atoms): 153 s on 16 vCPUs (Intel Xeon).", "LDA relaxation in VASP, 3 runs (5 to 15 atoms): 60 to 617 s each on 8 vCPUs (AMD EPYC, Intel Xeon).", "LDA single point and bands in VASP (15 atoms): 781 s on 16 vCPUs (AMD EPYC).", "LDA single point and bands in VASP (15 atoms): 683 s on 32 vCPUs (Intel Xeon).", "LDA single points in VASP (5 atoms): 129 s on 16 vCPUs (Intel Xeon).", "r²SCAN+rVV10 single points with spin in VASP (15 atoms): 4,667 s on 16 vCPUs (Intel Xeon).", "r²SCAN+rVV10 single points of the layers, together and alone, in VASP (15 atoms): 1,329 s on 32 vCPUs (Intel Xeon).", "hybrid's single point in VASP, with no result as it passed its time limit: 28,804 s on 32 vCPUs (AMD EPYC).", "hybrid's single point in VASP, with no result as it passed its time limit: 28,804 s on 60 vCPUs (AMD EPYC)."]}